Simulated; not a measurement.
{"formula": "Ca2Ge", "space_group": "Pnma", "property": "point defect", "of": {"defect": "Ge vacancy"}, "method": {"name": "HSE06 supercell at one k-point, with the atoms held where r²SCAN left them after a search in PBEsol, and corrected for its size", "program": "VASP 6.6.1, with our DFT code for the band gap and the permittivities, our DFT code for the step to the valence-band top, and pydefect 0.10.1 for the correction", "known_error": "Seven anion vacancies' levels were 0.5 eV from measured ones on average. Any check of this hybrid's levels against measurement, here or in the notes, used r²SCAN's step from the supercell's highest filled level to the valence-band top. None was repeated with the hybrid's own step, which is used here. That step is calculated in our DFT code, and is taken to be the same in VASP."}, "notes": ["Charges from +4 to 0 were calculated, in a supercell of 48 atoms whose images lie 11.8 Å apart. There, at one mean-value k-point, away from Γ, VASP relaxed ten defect structures with PBEsol, and then, with r²SCAN, the best at each charge that the defect held. A relaxation stops, often at its first step in the second functional, once it is predicted to gain under 4 meV more in the first or 8 meV in the second, and that gain is counted. One that runs out of steps may have up to 50 meV left. The size correction (after Kumagai and Oba) uses a static permittivity of 23 to 27 by axis.", "Each charge's spin was chosen at a k-point that splits degenerate levels, and in PBEsol unless another came close there, so a higher one may be the true one."], "caution": "Some of these results are doubtful; see the notes after them.", "values": {"host_band_gap_eV": 0.74, "stable_charges": [2, 1, 0], "further_charges_may_be_stable": true, "transition_levels": [{"charges": "+2/+1", "above_valence_band_eV": 0.46, "below_conduction_band_eV": 0.28}, {"charges": "+1/0", "above_valence_band_eV": 0.69, "below_conduction_band_eV": 0.05}]}, "structure": {"cell": {"a": 7.654, "b": 4.832, "c": 9.015}, "sites": [["Ca", "4c", 0.0188, 0.25, 0.1768], ["Ca", "4c", 0.1531, 0.25, 0.5757], ["Ge", "4c", 0.2536, 0.25, 0.8966]], "relaxed_in": "r²SCAN", "starting_structure": "a calculated one from the Materials Project"}, "ground_state": {"method": "r²SCAN", "program": "our DFT code", "energy_above_hull_meV_per_atom": 0, "magnetic_order": "none"}, "notes_on_the_results": {"notes": ["VASP then ran HSE06 on four of the defect's structures and on the perfect cell, with the atoms held. Those are the states that were stable in r²SCAN or might become so, and the hybrid hasn't tested any other charge. The valence-band top is the perfect cell's highest level, moved by HSE06's own step from its k-point to the true top, and the gap of 0.7 eV is HSE06's by our DFT code. The step from the perfect cell's highest filled level to the valence-band top is 0.17 eV, by two HSE06 runs in our DFT code on r²SCAN's structures: the perfect supercell at its one k-point, and the crystal's own cell on a k-mesh. Having only one k-point shifts that level, usually downwards through the exact exchange, and counting the step from it cancels that error.", "As the Fermi level rises through the gap, the defect's charge goes from +2 to +1, then 0. (+2/+1) lies 0.46 eV above the valence-band top and 0.28 eV below the conduction-band bottom. (+1/0) lies 0.69 eV above the valence-band top and 0.05 eV below the conduction-band bottom. No negative state was found to be stable in the gap.", "Counting from the valence-band top, the study from r²SCAN's energies, in the same gap, has (+2/+1) at 0.35 eV; (+1/0) at 0.58 eV.", "At a charge of +2, its 9 nearest Ca (at first 2.99 to 3.58 Å away) move by up to 0.2 Å outwards and 0.1 Å inwards. At a charge of +1, with one unpaired electron and 66% of the atoms' spin on five Ca, its 9 nearest Ca (at first 2.99 to 3.58 Å away) move by up to 0.2 Å outwards and 0.1 Å inwards. At a charge of 0, with two unpaired electrons and 62% of the atoms' spin on seven Ca, its 9 nearest Ca (at first 2.99 to 3.58 Å away) move by up to 0.2 Å outwards and 0.3 Å inwards.", "No run was made at a negative charge, since the search stops where PBEsol shows no level of the defect's own for more electrons, so such a state isn't ruled out.", "The charge +1 is stable by only 0.11 eV, which is within this method's error, so it may not be stable at all.", "Another form of this crystal is 1 meV per atom lower, so this one may be unstable to a distortion that this supercell can't hold.", "The remaining notes are on the crystal's structure and ground state.", "At its size, the gap in r²SCAN is typically 20 to 40% too narrow, by our tests, and can be under half the real one."]}, "run_times": {"this_property": ["Our DFT code, r²SCAN single point (12 atoms, 45 k-points): 9 s on 4 vCPUs (AMD EPYC).", "Our DFT code, HSE06 single point with band energies (12 atoms, 54 k-points, bands at 3 k-points): 2.9 min on 16 vCPUs (AMD EPYC).", "Our DFT code, r²SCAN single point with band energies (12 atoms, 72 k-points, bands at 4 k-points): 10 s on 4 vCPUs (AMD EPYC).", "Our DFT code, r²SCAN DFPT Γ-point phonons, permittivity and Born charges with their ground state (12 atoms, 120 k-points, further k-points of its own for the field's response): 1.8 min on 16 vCPUs (AMD EPYC).", "pydefect, finite-size charge corrections, 13 runs: 2 to 3 s each on 4 vCPUs, summing to 29 s.", "Our DFT code, HSE06 single point of the perfect supercell for the step to the valence-band top (48 atoms, 1 k-point): 20 s on 16 vCPUs (Intel Xeon).", "Our DFT code, HSE06 single point with band edges for the step to the valence-band top (12 atoms, 60 k-points): 24 s on 16 vCPUs (Intel Xeon).", "Its runs, timed or not, include those on the perfect crystal, and the semilocal search for the defect's structures."]}}